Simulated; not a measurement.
{"formula": "ScMn2Pt9", "space_group": "P4/mmm", "property": "magnetic ground state among collinear orders", "method": {"name": "r²SCAN", "program": "dft", "known_error": "On metals of V to Ni other than oxides and halides in our tests, it told rightly whether a magnet has a net moment or is an antiferromagnet in 82 of 96, made strong magnets' net moments 14% too large on average, and gave moments to 13 of 22 that have no magnetic order. Its competing phases and elements may have used any of our builds. Put on one zero, their energies agreed within 0.13 meV per atom in nine of ten, but about one magnetic run in fifty ended in another state."}, "notes": ["The moments are spins alone, and a site's is that within a sphere whose radius is about 0.4 of its atom's shortest bond.", "A label such as Pt2 counts that element's sites, in the structure's order.", "The values with spin–orbit coupling rest on a further run, with no atom moved and the spins started along c. All the others leave it out.", "The polarisation is averaged over about 0.1 eV.", "Moments that are too large can reverse the polarisation's sign, as they do in iron.", "In our tests r²SCAN made most magnetic metals' net moments too large, a few by over half. A weak moment can be several times too large, and even a large one may not be real."], "caution": "Some of these results are doubtful; see the notes after them.", "values": {"magnetic_order": "ferromagnetic", "kind_of_order_is_decided_in_this_method": false, "net_moment_μB_per_formula_unit": 9.04, "magnetisation_T": 0.58, "site_moments_μB": {"Sc": -0.04, "Mn": 4.07, "Pt2": 0.21, "Pt3": 0.16, "Pt4": 0.1}, "spin_polarisation_at_fermi_level_percent": 19, "with_spin_orbit": {"sizes_of_spin_moments_μB": {"Mn": 4.06, "Pt": {"from": 0.02, "to": 0.17}}, "net_spin_moment_μB_per_formula_unit": 8.8}, "without_it_on_the_same_k_points": {"sizes_of_spin_moments_μB": {"Mn": 4.08, "Pt": {"from": 0.02, "to": 0.17}}, "net_spin_moment_μB_per_formula_unit": 8.86}, "list_of_orders": [{"order": "spins opposed in none of the Mn–Mn pairs at 3.86 Å, none at 3.93 Å and all at 7.95 Å", "energy_meV_per_magnetic_atom": -3.9}, {"order": "parallel spins", "energy_meV_per_magnetic_atom": 0}, {"order": "spins opposed in all of the Mn–Mn pairs at 3.86 Å, none at 3.93 Å and none at 7.95 Å", "energy_meV_per_magnetic_atom": 29}, {"order": "spins opposed in all of the Mn–Mn pairs at 3.86 Å, none at 3.93 Å and all at 7.95 Å", "energy_meV_per_magnetic_atom": 30}]}, "structure": {"cell": {"a": 3.934, "c": 11.802}, "sites": [["Sc", "1a", 0, 0, 0], ["Mn", "2g", 0, 0, 0.3365], ["Pt", "1c", 0.5, 0.5, 0], ["Pt", "2e", 0, 0.5, 0.5], ["Pt", "2h", 0.5, 0.5, 0.3349], ["Pt", "4i", 0, 0.5, 0.1704]], "relaxed_in": "r²SCAN", "starting_structure": "a calculated one from the Alexandria database"}, "ground_state": {"method": "r²SCAN", "program": "dft", "energy_above_hull_meV_per_atom": 5}, "notes_on_the_results": {"notes": ["By their coarse meshes of k-points, the list's energies can be several meV off.", "The magnetic order is undecided, since the lowest states are too close to rank with confidence. One of them has opposed spins and no net moment, and the values are for another.", "This is the lowest state found from 13 collinear starts. The list's distances and energies, per Mn, are from rougher runs with fewer k-points, on the structure relaxed from parallel spins. With the two compared states relaxed and with the full k-points, the best other state lies 3.9 meV per Mn higher. The list leaves out further states, from +32 up."]}}